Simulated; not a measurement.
{"defect": "interstitial Zn", "place": "6.6 Å into the amorphous InGaZnO₄ from interface 2, amorphous InGaZnO₄ over amorphous SiO₂", "stack": "amorphous SiO₂ on amorphous InGaZnO₄ (model 2)", "series": ["interstitial Zn in a stack of amorphous SiO₂ on amorphous InGaZnO₄ (model 2), by its depth at interface 1, amorphous InGaZnO₄ under amorphous SiO₂"], "model": "The clean cell has 245 atoms and is 11.0 × 11.0 Å in the plane. It repeats 14 Å of amorphous InGaZnO₄ and 13 Å of amorphous SiO₂, with no vacuum. The periodic stack has 14 Å of amorphous InGaZnO₄ and 13 Å of amorphous SiO₂, with two abrupt interfaces and no hydrogen. Both glasses were melted and quenched together, with walls to keep their cations from mixing, on the learned potential NEP89, and then annealed on the learned potential PET-MAD, while a restraint kept the layers from polarising along the normal. This one was chosen from 8 that r²SCAN relaxed, by their energies, gaps, built-in fields and odd coordinations. r²SCAN aged it by keeping whichever of 280 local disturbances lowered it, and relaxed its atoms and its period at a fixed area. It is one model of many possible local structures.", "method": "Plane-wave PAW DFT in our DFT code, with waves that fade out about a cutoff of 510 eV and end at 561, the one k-point (¼, ¼, ¼) and 0.01 eV of Gaussian smearing. The meta-GGA r²SCAN and the screened hybrid HSE06 each relaxed all the atoms, at a fixed lattice. The learned potential PET-MAD, which knows no charge, relaxed 84 starts near this site and proposed 30 forms. Rough neutral single points, and then the relaxed states' orbitals, suggested which charges could be stable with the Fermi level between about -0.2 and 2.9 eV on HSE06's scale below. No charge past ±4 was tried, nor past ±2 in a cell that differs from the clean one only by an O atom or an added H. r²SCAN relaxed the likeliest forms, and some that were built by rule, with the charge +2, +1 or 0. In each charge that it held, it also relaxed any new form among the lowest two that another learned potential found from those forms and 32 or more distortions. That search had two rounds, whose starts and forms are counted together, repeats included. The second had more and other distortions, and handed up to twice as many forms to r²SCAN. HSE06 relaxed the lowest of them and further starts, with the charge +2 or +1. Each charge's lowest state was then solved again, in every functional, with a free spin and a search for lower electronic states. A charge counts only if it stays at the defect. Its periodic images are removed by this study's own solution of Komsa and Pasquarello's model, with a Gaussian charge and a fitted dipole between layers of calculated permittivity, lined up at the far atoms. As a check, HSE06 relaxed each state again in a cell of twice the area, without that search. A layer's band edges are calculated apart, in the same functional on a k-mesh, and lined up by the potential at its inner atoms. They are the bulk material's, and lack a thin layer's confinement, though a monolayer's are those of the lone sheet. A crystal's have r²SCAN's shift from spin–orbit coupling, which nothing else has, and a glass's lie in the tails of its bands. No energy has vibrations or temperature.", "known_errors": "Against 10 measured levels of dangling bonds at Si and SiC under SiO₂, HSE06 was 0.58 eV off on average (28% of the gap). That failed our check, as it did no better between like cases than predicting no change. On Si its +1/0 levels were on average 0.31 eV too low (28%), and its 0/−1 levels 0.13 eV too high (12%). On SiC those of a C adatom over a second-layer C, which may not be the measured centre, were 2.01 eV too high (62%). Against 46 measured levels of main-group defects in bulk crystals, placed in the middle of such stacks' channels, HSE06 gave a value for 43, and was 0.13 eV off on average (7% of the gap). That missed our marks, but beat predicting no change between like cases. Against 24 measured levels of transition metals placed likewise, HSE06 was 0.18 eV off on average (13% of the gap). That passed our check. Against 9 measured levels in insulators, which are less surely assigned, HSE06 gave a value for 7, and was 0.54 eV off on average (8% of the insulator's calculated gap), mostly too low. That missed our marks, but beat predicting no change between like cases. Against 36 measured valence offsets at insulators, HSE06 was 0.73 eV off on average (36% of their size), mostly too low. That missed our marks, but beat predicting no change between like cases. HSE06's isotropic hyperfine couplings were a median of 22% from 9 measured ones. That missed our marks, but beat predicting no change between like cases. This stack's HSE06 barrier for holes from amorphous InGaZnO₄ into amorphous SiO₂, as a mean over its interfaces, is 0.48 eV (30%) under one laboratory's measurement. A 4×4 k-mesh moved r²SCAN's formation energies of seven defects by up to 0.03 eV (about 1%) in a stack on Si that is 12 Å wide, and a Si vacancy's by 0.18 eV (about 5%) in one of 11 Å. The search for forms had one round unless the method says two, and it can miss a lower one, above all in a glass. After one round, a harder search put some charge over 0.1 eV lower in r²SCAN in 18 of 70 random defects, by 0.55 eV on average (19% of those formation energies) and up to 1.3. After two, a third round did so in 8 of 50 others, by 0.47 eV on average (23% of those formation energies) and up to 1.0. A state with fewer than two unpaired electrons had our DFT code's light search for lower electronic states, and its standard one lowered none of 180 such states. In 139 defects, VASP's r²SCAN levels on the same structures differed by 0.02 eV on average (0.8% of the first layer's HSE06 gap).", "notes": ["In HSE06 these atoms have left their sites in the clean stack, by up to 3.0 Å: in charge +2, Ga4. The energies and levels of such a charge include that rearrangement.", "In HSE06's charge +2 the added atom has pushed one of the stack's own over 2 Å away. The place given is the added atom's, and the trap may lie several Å from it.", "A cell of twice the area moves HSE06's energy of charge +2 by +0.15 eV, so the values aren't converged to better than that.", "None of the other charges that were tried gave HSE06 a deep level in that range. This cell can't show a shallow level."], "conventions": "Edges, levels and orbitals count from each functional's own valence edge of amorphous InGaZnO₄, where that layer comes nearest to the defect. A formation energy has the Fermi level there, and exchanges atoms with hcp Zn. A solid element has its r²SCAN structure, a dense k-mesh, and no spin unless it's Cr, Mn, Fe, Co or Ni. A hybrid's energy for a metal is a doubtful zero, as the program often warned there of an unstable state, and its search lowered Co and Ni by 0.1 to 0.3 eV an atom. Atoms keep their numbers in the clean stack. The near atoms' places count from the defect's centre, with z across the layers. Each is at its periodic image nearest that, so a bond may cross the cell's edge. An IAO charge is an atom's charge in our DFT code's intrinsic atomic orbitals.", "band_edges_eV": {"HSE06": {"amorphous InGaZnO₄": {"valence": 0.0, "conduction": 2.62}, "amorphous SiO₂": {"valence": -0.76, "conduction": 6.72}}, "HISS": {"amorphous InGaZnO₄": {"valence": 0.0, "conduction": 3.55}, "amorphous SiO₂": {"valence": -0.89, "conduction": 7.65}}, "TASK": {"amorphous InGaZnO₄": {"valence": 0.0, "conduction": 2.47}, "amorphous SiO₂": {"valence": -0.95, "conduction": 7.55}}, "r²SCAN": {"amorphous InGaZnO₄": {"valence": 0.0, "conduction": 1.51}, "amorphous SiO₂": {"valence": -0.72, "conduction": 5.64}}}, "lowest held charges as the Fermi level rises through the gap of amorphous InGaZnO₄": {"HSE06": ["+2"], "HISS": ["+2"], "TASK": ["+2"], "r²SCAN": ["+2"]}, "charge_states": [{"charge": "+2", "formation_energy_eV": {"HSE06": -5.42, "HISS": -6.68, "r²SCAN": -3.68}, "in_HSE06": {"net_spin_moment_mu_B": 0, "atoms": [{"atom": "Zn246", "bonds_angstrom": {"O245": 1.874, "O110": 1.989, "O187": 2.004, "O208": 2.068}, "bond_angles_degrees": [88.2, 99.5, 106.6, 111.1, 118.2, 125.9], "iao_charge": 1.53}, {"atom": "Ga4", "bonds_angstrom": {"O88": 1.839, "O73": 1.847, "O188": 1.861, "O187": 1.878}, "bond_angles_degrees": [86.9, 99.1, 106.7, 107.0, 119.9, 138.0], "iao_charge": 0.97, "iao_charge_in_the_clean_stack": 1.06}, {"atom": "O110", "bonds_angstrom": {"Ga1": 1.87, "Ga11": 1.986, "Zn246": 1.989, "In25": 2.326}, "bond_angles_degrees": [100.7, 102.6, 109.4, 112.3, 115.0, 115.7], "iao_charge": -0.9, "iao_charge_in_the_clean_stack": -0.76}, {"atom": "O208", "bonds_angstrom": {"Ga7": 1.838, "Zn46": 2.007, "Zn246": 2.068, "Zn57": 2.083}, "bond_angles_degrees": [88.6, 98.2, 107.0, 109.9, 114.2, 135.6], "iao_charge": -1.15, "iao_charge_in_the_clean_stack": -0.93}, {"atom": "O239", "bonds_angstrom": {"Ga16": 1.879, "Ga14": 1.99, "In25": 2.13}, "bond_angles_degrees": [96.8, 119.1, 142.3], "iao_charge": -0.83, "iao_charge_in_the_clean_stack": -0.77}, {"atom": "O245", "bonds_angstrom": {"Zn246": 1.874, "In27": 2.08, "In30": 2.088}, "bond_angles_degrees": [95.8, 128.1, 131.9], "iao_charge": -0.98, "iao_charge_in_the_clean_stack": -0.81}, {"atom": "Ga8", "bonds_angstrom": {"O238": 1.846, "O70": 1.862, "O85": 1.864, "O69": 1.885}, "bond_angles_degrees": [95.7, 99.1, 106.8, 110.5, 111.8, 131.5], "iao_charge": 1.04, "iao_charge_in_the_clean_stack": 1.0}, {"atom": "O188", "bonds_angstrom": {"Ga4": 1.861, "In35": 2.111, "Zn46": 2.133, "Zn54": 2.294}, "bond_angles_degrees": [77.7, 84.3, 98.1, 98.1, 130.2, 175.7], "iao_charge": -0.97, "iao_charge_in_the_clean_stack": -1.01}], "new_bonds_angstrom": {"Ga4–O73": 1.85, "Ga4–O88": 1.84, "Ga4–O188": 1.86, "In40–O78": 2.27, "Zn45–O219": 2.28, "Zn53–O92": 2.14, "Zn53–O139": 2.13, "Zn57–O208": 2.08, "Zn59–O131": 2.22, "O110–Zn246": 1.99, "O187–Zn246": 2.0, "O208–Zn246": 2.07, "O245–Zn246": 1.87}, "broken_bonds_angstrom": {"Ga4–O110": 3.18, "Ga4–O208": 3.49, "Ga4–O239": 3.47, "Ga4–O245": 4.91, "Ga8–O188": 3.19, "In40–O214": 2.89, "Zn45–O187": 3.29, "Zn53–O73": 3.36, "Zn57–O88": 2.92, "Zn57–O238": 3.31, "Zn59–O109": 2.65}, "largest_move_of_a_host_atom_angstrom": {"within 5 Å": 3.06, "beyond": 0.99}, "included_correction_for_periodic_images_eV": -0.03, "near_atoms_angstrom": {"Zn246": [0.0, 0.0, 0.0], "O245": [1.73, 0.3, 0.66], "O110": [-1.14, -1.34, 0.93], "O187": [-0.54, -0.04, -1.93], "O208": [-1.19, 1.68, 0.23], "O239": [0.87, -2.06, -1.18], "Zn46": [-1.82, 1.84, -1.67], "Ga4": [-2.25, -0.79, -1.99], "Ga7": [-0.09, 3.04, 0.78], "Ga14": [0.59, -1.2, -2.95], "Ga11": [-0.32, -1.79, 2.68], "Ga1": [-2.94, -0.88, 1.09], "In25": [-0.69, -3.24, -0.34], "Ga16": [2.72, -1.75, -1.08], "O212": [-0.47, -0.03, 3.47], "O88": [-3.45, -0.45, -0.64], "In27": [3.16, 1.63, -0.07], "In30": [2.54, 0.14, 2.57], "Zn57": [-3.14, 2.04, 0.86], "O73": [-2.03, -2.62, -2.06], "O188": [-2.71, 0.59, -3.15], "O85": [-3.44, 2.77, -1.06], "Zn54": [-1.38, 1.97, -4.41], "O238": [4.88, 2.72, -0.43], "Ga8": [-5.05, 2.34, -1.89], "In35": [-3.49, -0.59, -4.72], "O69": [5.36, 0.76, -2.73], "O70": [5.49, 3.56, -3.21]}}, "change of HSE06's formation energy in a cell of twice the area, eV": 0.15, "higher_forms_without_the_electronic_search": {"r²SCAN": [{"eV_higher": 0.38, "net_spin_moment_mu_B": 0, "new_bonds_angstrom": {"Ga7–O228": 1.95, "Zn46–O88": 2.14, "O111–Zn246": 1.87, "O208–Zn246": 1.99, "O212–Zn246": 1.91, "O245–Zn246": 2.06}, "broken_bonds_angstrom": {"Ga7–O111": 2.39, "Zn45–O63": 2.88, "Zn46–O228": 2.52, "Zn54–O228": 2.98}}, {"eV_higher": 0.63, "net_spin_moment_mu_B": 0, "new_bonds_angstrom": {"Ga7–O228": 1.94, "In29–O98": 2.38, "In40–O78": 2.19, "Zn46–O88": 2.15, "Zn48–O63": 2.18, "Zn52–Zn246": 2.45, "O75–Zn246": 2.29, "O111–Zn246": 1.98, "O208–Zn246": 1.9, "O212–Zn246": 1.98, "O214–Zn246": 2.23}, "broken_bonds_angstrom": {"Ga7–O111": 2.33, "In40–O214": 3.38, "Zn45–O63": 2.97, "Zn46–O228": 2.62, "Zn54–O228": 3.05}}]}}], "charges_tried_and_not_held": {"HSE06": {"+1": "an electron lay in the stack's own empty states, wholly or in part"}, "r²SCAN": {"+1": "an electron lay in the stack's own empty states, wholly or in part", "0": "an electron lay in the stack's own empty states, wholly or in part"}}, "agreement_of_the_functionals": {"formation_energies_of_one_sign": "1 of 1"}, "run_times": ["r²SCAN relaxation in our DFT code, 12 runs (245 to 246 atoms): 64 to 885 s each on 16 vCPUs (AMD EPYC, AMD EPYC 9755, Intel Xeon).", "search of the defect's forms with the learned potential PET-MAD, 2 runs (246 atoms): 313 to 427 s each on 16 vCPUs (AMD EPYC, Intel Xeon).", "r²SCAN single point with a search for lower states in our DFT code, 3 runs (245 to 246 atoms): 119 to 146 s each on 16 vCPUs (AMD EPYC).", "r²SCAN rough single points on the proposed forms in our DFT code, 8 runs (246 atoms): 76 to 186 s each on 16 vCPUs (AMD EPYC, Intel Xeon).", "relaxations with a learned potential, and not DFT, 2 runs (246 atoms): 8 to 10 s each on one shared H100.", "HSE06 relaxation in our DFT code, 2 runs (245 to 246 atoms): 418 to 499 s each on 16 vCPUs (AMD EPYC).", "HSE06 single point with a search for lower states in our DFT code (245 atoms): 36 s on one H200.", "HSE06 relaxation in our DFT code (246 atoms): 1,003 s on 32 vCPUs (AMD EPYC).", "HSE06 single point with a search for lower states in our DFT code (246 atoms): 2,042 s on 32 vCPUs (Intel Xeon).", "HISS single point with a search for lower states in our DFT code (246 atoms): 1,660 s on 32 vCPUs (Intel Xeon).", "HISS single point with a search for lower states in our DFT code (245 atoms): 61 s on one H200.", "TASK single point with a search for lower states in our DFT code, 2 runs (245 to 246 atoms): 170 to 472 s each on 16 vCPUs (AMD EPYC, Intel Xeon).", "HSE06 relaxation in our DFT code (490 atoms): 28 s on one H200.", "HSE06 relaxation in our DFT code (491 atoms): 55 s on one H100."]}